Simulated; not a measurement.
{"formula": "MgZnSeS", "space_group": "P3m1", "property": "point defect", "of": {"defect": "Se vacancy"}, "method": {"name": "DD-RSH-CAM supercell at one k-point, with the atoms held where r²SCAN left them after a search in PBEsol, and corrected for its size", "program": "VASP 6.6.1, with our DFT code for the band gap and the permittivities, and pydefect 0.10.1 for the correction", "known_error": "Seven anion vacancies' levels were 0.2 eV from measured ones on average."}, "notes": ["Charges from +2 to 0 were calculated, in a supercell of 48 atoms whose images lie 10.4 Å apart. There, at one mean-value k-point, away from Γ, VASP relaxed seven defect structures with PBEsol, and then, with r²SCAN, the best at each charge that the defect held. A relaxation stops, often at its first step in the second functional, once it is predicted to gain under 4 meV more in the first or 8 meV in the second, and that gain is counted. One that runs out of steps may have up to 50 meV left. The size correction (after Kumagai and Oba) uses a static permittivity of 7.8 to 8.2 by axis.", "The remaining notes are on the crystal's structure and ground state.", "The gap in r²SCAN is typically 20 to 30% too narrow, by our tests."], "caution": "Some of these results are doubtful; see the notes after them.", "structure": {"cell": {"a": 3.995, "c": 6.586}, "sites": [["Mg", "1a", 0, 0, 0], ["Zn", "1b", "1/3", "2/3", 0.4793], ["Se", "1b", "1/3", "2/3", 0.8512], ["S", "1a", 0, 0, 0.3727]], "relaxed_in": "r²SCAN", "starting_structure": "a calculated one from the Open Quantum Materials Database"}, "values": {"host_band_gap_eV": 3.65, "stable_charges": [2, 1, 0], "further_charges_may_be_stable": true, "transition_levels": [{"charges": "+2/+1", "above_valence_band_eV": 2.01, "below_conduction_band_eV": 1.64}, {"charges": "+1/0", "above_valence_band_eV": 2.1, "below_conduction_band_eV": 1.55}]}, "ground_state": {"method": "r²SCAN", "program": "our DFT code", "energy_above_hull_meV_per_atom": 86, "magnetic_order": "none"}, "notes_on_the_results": {"notes": ["VASP then ran DD-RSH-CAM on three of the defect's structures and on the perfect cell, with the atoms held. Those are the states that were stable in r²SCAN or might become so, and the hybrid hasn't tested any other charge. The valence-band top is the perfect cell's highest level, moved by r²SCAN's step from its k-point to the true top, and the gap of 3.7 eV is DD-RSH-CAM's by our DFT code. DD-RSH-CAM's share of exact exchange falls from 100% at short range to 20% at long range, which is the inverse of the crystal's electronic permittivity, and is half way between at 0.4 Å.", "As the Fermi level rises through the gap, the defect's charge goes from +2 to +1, then 0. (+2/+1) lies 2.01 eV above the valence-band top and 1.64 eV below the conduction-band bottom. (+1/0) lies 2.10 eV above the valence-band top and 1.55 eV below the conduction-band bottom. No negative state was found to be stable in the gap.", "Counting from the valence-band top, the study from r²SCAN's energies, in HSE06's gap of 2.9 eV, has (+2/+1) at 1.42 eV; (+1/0) at 1.68 eV. That puts (+2/+1) 1.44 eV and (+1/0) 1.18 eV below HSE06's conduction-band bottom.", "At a charge of +2, its nearest Zn (at first 2.45 Å away) moves about 0.7 Å outwards, and its 3 nearest Mg (at first 2.51 Å away) move about 0.45 Å outwards. At a charge of +1, with one unpaired electron and 59% of the atoms' spin on three Mg and three S, its nearest Zn (at first 2.45 Å away) moves about 0.65 Å outwards, and its 3 nearest Mg (at first 2.51 Å away) move about 0.15 Å inwards. At a charge of 0, its nearest Zn (at first 2.45 Å away) moves about 0.5 Å outwards, and its 3 nearest Mg (at first 2.51 Å away) move about 0.45 Å inwards.", "No run was made at a negative charge, since the search stops where PBEsol shows no level of the defect's own for more electrons, so such a state isn't ruled out.", "The charge +1 is stable by only 0.05 eV, which is within this method's error, so it may not be stable at all."]}, "run_times": {"this_property": ["Our DFT code, r²SCAN DFPT permittivity and Born charges with their ground state (4 atoms, 196 k-points, further k-points of its own for the field's response): 21 s on 4 vCPUs (AMD EPYC).", "Our DFT code, RPA@r²SCAN dielectric matrix at one q-point with its ground state (4 atoms, 9 k-points, 817 empty bands, 150 eV screening cutoff): 12 s on 4 vCPUs (AMD EPYC).", "Our DFT code, DD-RSH-CAM single point (4 atoms, 144 k-points): 16 s on 16 vCPUs (AMD EPYC).", "Our DFT code, r²SCAN single point (4 atoms, 144 k-points): 6 s on 4 vCPUs (AMD EPYC).", "Our DFT code, HSE06 single point (4 atoms, 144 k-points): 11 s on 16 vCPUs (AMD EPYC).", "Our DFT code, r²SCAN single point with band energies (4 atoms, 243 k-points, bands at 4 k-points): 6 s on 4 vCPUs (AMD EPYC).", "Our DFT code, r²SCAN DFPT Γ-point phonons, permittivity and Born charges with their ground state (4 atoms, 196 k-points, further k-points of its own for the field's response): 20 s on 4 vCPUs (AMD EPYC).", "pydefect, finite-size charge corrections, 8 runs: 2 to 3 s each on 4 vCPUs (AMD EPYC), summing to 18 s.", "Its runs, timed or not, include those on the perfect crystal, and the semilocal search for the defect's structures."]}}